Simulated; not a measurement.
{"material": "amorphous SiO₂/largely crystalline HfO₂ with an oxide layer of 75% Ge and 25% Sr", "family": "dipole layers between amorphous silica and largely crystalline hafnia", "design": {"dopant": "Ge", "codopant": "Sr", "share": 25}, "added_cations_1e14_per_cm2": {"Ge": 5.44, "Sr": 1.81}, "method": "Learned potentials made this structure. NEP89 quenched the two films, and PET-MAD relaxed them, and then, with every mass set to 25 u, melted the middle of the stack at 5000 K, held it at 3200 K for 4.5 ps, cooled it to 1400 K in 9 ps and then to 100 K, and relaxed it. r²SCAN at 500 eV (PAW, Γ point, dipole correction) then relaxed it for up to 12 steps, towards 0.12 eV/Å. Atoms tagged 0 stayed where the potentials put them, and those tagged 2 moved as one body. The undoped stacks' and crystalline oxides' values were calculated beforehand in the DFT code, with the same PAW files. A threshold shift is the vacuum step of a blank, which is the same stack with a layer of HfO₂, less this stack's.", "check_against_measurements": "This method missed its check: for six elements, differences between mean shifts were 0.32 V off, where 0.25 was allowed and predicting no change gives 0.44. That supports a large change's direction, and not its size. The other quantities are unchecked. No measured shift was compared for Ge. Measured with Sr alone, in other stacks: the most negative of five caps of unknown dose (Kirsch et al., Applied Physics Letters, 2008), whose shifts were 0.25 to 0.6 V in size (Sivasubramani et al., VLSI Symposium 2007).", "limits": "There is no silicon channel, gate metal or fixed charge, and the layer was put at the interface by hand. The potentials have no explicit long-range electrostatics. PET-MAD's energies favour large dipoles more than r²SCAN's do, so it probably exaggerates differences between layers. The slab's free faces can set its gap. The melt's height is fixed by an assumed volume for each oxide, which the added thickness mostly repeats.", "note": "This is one small glass. Its step scatters from glass to glass by 0.6 to 1.2 V, depending on the layer, so only the mean of many is a prediction. A state's shares are as the DFT code divides it among the atoms, and another division would give other shares.", "zero_of_the_shifts": "The blank only adds HfO₂ to HfO₂, which should shift nothing, yet its vacuum step lies 0.26 ± 0.05 V from that of the stack with no layer, for an unknown cause. So the zero of these shifts is unsure by about that much, and those from the blank were mostly more negative than the measured ones.", "threshold_shift_of_all_cells_V": {"mean": -0.5, "standard_error": 0.07, "cells": 128, "mean_from_the_stack_with_no_layer": -0.235}, "r2SCAN": {"vacuum_step_hafnia_less_silica_eV": 0.083, "slab_gap_eV": 2.796, "highest_filled_state_shares": {"O": 0.95, "Si": 0.0, "Hf": 0.05, "Sr": 0.0, "Ge": 0.0}, "lowest_empty_state_shares": {"O": 0.61, "Si": 0.02, "Hf": 0.02, "Sr": 0.01, "Ge": 0.34}, "threshold_shift_V": -1.941, "largest_force_left_eV_per_angstrom": 0.108, "dopants": {"Ge": {"effective_coordination_number": 3.94, "oxygen_bond_angstrom": 1.76, "share_of_its_oxygens_on_Si": 0.24, "share_of_its_oxygens_on_Hf": 0.35}, "Sr": {"effective_coordination_number": 5.07, "oxygen_bond_angstrom": 2.524, "share_of_its_oxygens_on_Si": 0.22, "share_of_its_oxygens_on_Hf": 0.67}}, "Si_O_Si_bridges": 46, "oxygens_on_one_Si": 4, "O_O_bonds": 0}, "structure_from_the_learned_potentials": {"cell_angstrom": [10.5, 10.5, 29.0], "elements": "O O Si O Si O O O O O Si Si O O O O O O O Si O O Si O O O O O Si O O O O Si O Si O Si O O Si O O O Si O O O Si O Si Si Si Si Si O O O O O O O O O Si Si Si Si O Si O Si Hf O O O Hf Hf O O O O O O Hf Hf O O O O O O O O O O O O O O O Hf Hf O O Hf Hf O O Hf Hf O O O Hf O O Hf Hf Hf O Hf O O O O O Hf O O Hf Hf O Hf O O O O Hf Hf O O Hf Hf O O O O O Sr Ge O Ge O O Ge Ge Ge O Sr O O O O Ge O", "tags": "0001001101111000001110110011010100000101011001001011111111001111100000001122122121212221211112212222221121111222212211221121211222112111121211121111111111111111111111", "positions_angstrom": [[3.497, 2.172, 6.167], [4.709, 10.22, 8.494], [0.591, 2.062, 8.529], [7.427, 2.554, 9.213], [2.102, 1.363, 6.177], [1.678, 7.81, 5.069], [0.843, 2.132, 10.104], [3.059, 3.633, 10.583], [9.574, 1.588, 8.185], [8.759, 0.576, 10.397], [6.93, 4.019, 9.63], [9.415, 5.229, 11.27], [5.67, 3.954, 10.634], [1.025, 2.388, 5.512], [9.637, 4.157, 6.26], [4.038, 8.484, 5.721], [7.383, 0.137, 8.136], [5.687, 0.768, 6.327], [4.833, 8.434, 10.508], [4.262, 4.576, 11.089], [10.288, 5.97, 10.114], [10.448, 8.305, 8.802], [4.62, 1.02, 9.512], [8.105, 4.665, 10.523], [1.365, 6.654, 7.45], [8.922, 6.267, 7.88], [8.299, 7.699, 10.083], [2.342, 7.865, 9.725], [2.509, 8.99, 5.827], [9.194, 9.194, 12.144], [2.26, 10.498, 5.302], [3.175, 1.046, 10.248], [4.19, 7.248, 8.098], [8.236, 1.189, 9.004], [9.948, 6.637, 5.534], [6.011, 10.142, 7.468], [7.526, 5.428, 5.84], [3.894, 7.408, 9.674], [5.747, 3.474, 6.242], [5.067, 9.944, 12.714], [4.978, 2.168, 6.781], [0.457, 3.158, 14.353], [10.176, 3.982, 12.002], [4.911, 2.234, 8.424], [9.001, 5.64, 6.389], [6.825, 8.07, 12.227], [5.216, 6.1, 6.202], [1.629, 1.094, 7.726], [0.311, 2.692, 12.778], [0.963, 3.523, 7.889], [5.267, 8.481, 12.068], [9.48, 7.052, 9.166], [5.849, 0.841, 12.425], [2.287, 2.254, 10.834], [8.337, 7.863, 11.707], [4.068, 5.988, 10.38], [4.206, 4.71, 12.709], [1.811, 2.235, 12.378], [6.573, 4.87, 8.295], [2.074, 9.091, 7.38], [7.433, 0.582, 12.644], [5.635, 1.103, 10.803], [9.875, 1.336, 12.737], [7.258, 0.986, 15.636], [8.852, 0.282, 11.967], [6.244, 4.941, 6.688], [4.938, 7.596, 6.73], [1.471, 7.997, 8.375], [6.199, 8.6, 7.002], [1.042, 6.544, 5.851], [1.518, 5.007, 5.567], [0.704, 3.779, 6.286], [9.859, 9.003, 19.772], [8.066, 2.602, 20.146], [6.278, 6.497, 22.116], [9.778, 3.974, 21.926], [6.226, 3.677, 19.827], [8.027, 5.382, 22.408], [8.023, 9.261, 23.862], [6.11, 7.602, 18.152], [6.278, 3.973, 21.924], [7.93, 5.107, 20.234], [2.777, 6.496, 22.117], [6.334, 2.306, 18.311], [4.527, 5.383, 22.408], [1.026, 0.134, 22.394], [8.03, 6.822, 23.928], [9.724, 5.373, 18.418], [9.776, 1.254, 22.108], [1.046, 10.358, 20.197], [4.466, 2.59, 19.952], [3.489, 6.135, 15.145], [2.794, 5.106, 18.343], [4.525, 9.262, 23.866], [4.527, 6.821, 23.931], [1.029, 5.105, 20.24], [6.274, 9.225, 21.912], [4.525, 4.008, 23.877], [9.777, 6.499, 22.106], [4.525, 1.566, 23.922], [9.777, 9.228, 21.91], [6.278, 7.972, 23.498], [4.477, 6.379, 18.721], [4.622, 10.357, 20.182], [2.777, 9.223, 21.912], [7.815, 6.239, 18.49], [9.759, 3.767, 19.742], [6.209, 3.718, 15.589], [6.412, 10.278, 18.192], [1.026, 5.382, 22.407], [9.777, 7.97, 23.493], [1.028, 4.008, 23.879], [1.026, 1.566, 23.924], [2.839, 7.564, 18.228], [2.777, 7.971, 23.499], [2.776, 1.249, 22.106], [6.134, 5.066, 18.33], [4.473, 1.206, 18.365], [9.777, 2.715, 23.506], [6.276, 2.715, 23.504], [2.692, 2.328, 18.186], [1.091, 1.064, 18.478], [8.025, 4.008, 23.88], [9.272, 9.378, 15.522], [2.775, 3.972, 21.923], [4.538, 7.814, 20.136], [2.846, 10.345, 18.358], [4.525, 0.133, 22.392], [1.022, 6.821, 23.928], [6.276, 1.249, 22.11], [7.997, 1.182, 18.723], [2.714, 3.67, 19.774], [8.026, 1.566, 23.926], [2.821, 8.968, 19.787], [7.969, 10.349, 20.306], [4.596, 1.401, 16.33], [1.025, 7.784, 20.048], [1.025, 9.261, 23.864], [1.115, 6.355, 18.572], [8.026, 0.136, 22.393], [0.855, 5.941, 13.763], [10.496, 8.032, 17.768], [6.26, 9.015, 19.754], [2.777, 2.715, 23.502], [0.927, 2.593, 19.949], [9.632, 10.414, 18.384], [6.249, 6.128, 14.285], [0.85, 5.541, 16.22], [1.54, 8.304, 15.401], [9.541, 1.391, 15.523], [0.248, 9.123, 16.376], [4.304, 7.512, 12.921], [7.227, 5.097, 15.35], [7.832, 6.293, 16.436], [5.422, 1.913, 13.549], [5.872, 1.977, 15.33], [10.464, 4.817, 14.811], [4.587, 6.025, 13.778], [0.917, 0.253, 16.556], [6.997, 9.012, 16.103], [8.167, 7.871, 19.632], [4.511, 5.107, 20.308], [9.642, 2.408, 18.05], [8.766, 4.433, 14.714], [1.811, 6.642, 15.112], [8.94, 6.446, 12.28]]}, "structure_after_r2SCAN": {"cell_angstrom": [10.5, 10.5, 29.0], "elements": "O O Si O Si O O O O O Si Si O O O O O O O Si O O Si O O O O O Si O O O O Si O Si O Si O O Si O O O Si O O O Si O Si Si Si Si Si O O O O O O O O O Si Si Si Si O Si O Si Hf O O O Hf Hf O O O O O O Hf Hf O O O O O O O O O O O O O O O Hf Hf O O Hf Hf O O Hf Hf O O O Hf O O Hf Hf Hf O Hf O O O O O Hf O O Hf Hf O Hf O O O O Hf Hf O O Hf Hf O O O O O Sr Ge O Ge O O Ge Ge Ge O Sr O O O O Ge O", "tags": "0001001101111000001110110011010100000101011001001011111111001111100000001122122121212221211112212222221121111222212211221121211222112111121211121111111111111111111111", "positions_angstrom": [[3.497, 2.172, 6.167], [4.709, 10.22, 8.494], [0.591, 2.062, 8.529], [7.414, 2.542, 9.228], [2.102, 1.363, 6.177], [1.678, 7.81, 5.069], [0.827, 2.066, 10.098], [3.016, 3.558, 10.43], [9.574, 1.588, 8.185], [8.71, 0.507, 10.371], [6.891, 4.004, 9.636], [9.394, 5.172, 11.252], [5.621, 3.938, 10.632], [1.025, 2.388, 5.512], [9.637, 4.157, 6.26], [4.038, 8.484, 5.721], [7.383, 0.137, 8.136], [5.687, 0.768, 6.327], [4.841, 8.376, 10.503], [4.167, 4.52, 11.01], [10.275, 5.938, 10.11], [10.448, 8.305, 8.802], [4.618, 1.01, 9.521], [8.065, 4.663, 10.503], [1.365, 6.654, 7.45], [8.922, 6.267, 7.88], [8.272, 7.647, 10.083], [2.338, 7.863, 9.722], [2.509, 8.99, 5.827], [9.135, 9.111, 12.111], [2.26, 10.498, 5.302], [3.174, 0.997, 10.264], [4.19, 7.248, 8.098], [8.236, 1.189, 9.004], [9.948, 6.637, 5.534], [6.011, 10.142, 7.468], [7.526, 5.428, 5.84], [3.88, 7.384, 9.668], [5.747, 3.474, 6.242], [5.096, 9.837, 12.719], [4.978, 2.168, 6.781], [0.208, 3.009, 14.327], [10.103, 3.87, 11.934], [4.911, 2.234, 8.424], [9.001, 5.64, 6.389], [6.77, 7.912, 12.24], [5.216, 6.1, 6.202], [1.629, 1.094, 7.726], [0.251, 2.599, 12.745], [0.963, 3.523, 7.889], [5.231, 8.373, 12.075], [9.479, 7.042, 9.176], [5.829, 0.759, 12.438], [2.265, 2.202, 10.83], [8.287, 7.772, 11.716], [4.018, 5.938, 10.312], [3.92, 4.625, 12.606], [1.79, 2.253, 12.37], [6.573, 4.87, 8.295], [2.074, 9.091, 7.38], [7.433, 0.562, 12.664], [5.63, 1.051, 10.815], [9.892, 1.203, 12.642], [6.875, 0.81, 15.901], [8.816, 0.19, 11.929], [6.244, 4.941, 6.688], [4.938, 7.596, 6.73], [1.471, 7.997, 8.375], [6.199, 8.6, 7.002], [1.042, 6.544, 5.851], [1.518, 5.007, 5.567], [0.704, 3.779, 6.286], [9.212, 8.697, 19.523], [7.435, 2.26, 19.804], [5.629, 6.134, 21.87], [9.129, 3.611, 21.681], [5.59, 3.336, 19.59], [7.378, 5.018, 22.163], [7.374, 8.898, 23.616], [5.505, 7.269, 17.934], [5.628, 3.609, 21.679], [7.312, 4.75, 20.013], [2.128, 6.133, 21.872], [5.646, 1.999, 18.063], [3.878, 5.019, 22.162], [0.377, -0.229, 22.148], [7.381, 6.459, 23.683], [9.108, 5.014, 18.173], [9.127, 0.89, 21.862], [0.372, 10.019, 19.937], [3.825, 2.228, 19.733], [3.176, 6.062, 15.054], [2.176, 4.765, 18.124], [3.876, 8.898, 23.62], [3.878, 6.458, 23.686], [0.395, 4.754, 19.999], [5.625, 8.862, 21.667], [3.876, 3.645, 23.632], [9.128, 6.136, 21.861], [3.876, 1.203, 23.677], [9.128, 8.864, 21.665], [5.629, 7.608, 23.253], [3.855, 6.039, 18.487], [3.962, 10.008, 19.944], [2.128, 8.859, 21.666], [7.207, 5.915, 18.33], [9.135, 3.408, 19.507], [5.933, 3.517, 15.554], [5.698, 9.946, 17.955], [0.377, 5.019, 22.161], [9.128, 7.606, 23.248], [0.379, 3.645, 23.633], [0.377, 1.202, 23.679], [2.213, 7.223, 17.956], [2.128, 7.608, 23.253], [2.127, 0.885, 21.861], [5.534, 4.749, 18.106], [3.82, 0.863, 18.162], [9.128, 2.352, 23.26], [5.627, 2.351, 23.259], [2.055, 1.996, 17.952], [0.444, 0.767, 18.261], [7.376, 3.644, 23.635], [8.758, 9.101, 15.179], [2.126, 3.609, 21.677], [3.887, 7.469, 19.89], [2.201, 10.003, 18.118], [3.876, -0.231, 22.147], [0.373, 6.457, 23.683], [5.627, 0.886, 21.864], [7.336, 0.853, 18.356], [2.088, 3.334, 19.552], [7.377, 1.202, 23.681], [2.168, 8.62, 19.538], [7.314, 10.033, 20.014], [4.064, 1.177, 16.093], [0.376, 7.451, 19.805], [0.376, 8.897, 23.619], [0.486, 6.016, 18.348], [7.377, -0.228, 22.147], [0.655, 5.717, 13.67], [9.893, 7.736, 17.512], [5.611, 8.692, 19.527], [2.128, 2.351, 23.257], [0.305, 2.246, 19.746], [8.947, 10.043, 18.061], [5.957, 5.887, 14.119], [0.448, 5.43, 16.117], [1.068, 8.159, 15.223], [9.078, 1.201, 15.276], [-0.339, 8.868, 16.157], [4.178, 7.453, 12.875], [6.919, 4.884, 15.208], [7.41, 6.116, 16.29], [5.345, 1.786, 13.56], [5.506, 1.789, 15.41], [10.158, 4.664, 14.699], [4.282, 5.919, 13.701], [0.316, 0.004, 16.326], [6.546, 8.674, 15.988], [7.539, 7.541, 19.437], [3.878, 4.748, 20.057], [9.096, 2.067, 17.792], [8.462, 4.276, 14.526], [1.471, 6.524, 15.049], [8.911, 6.368, 12.273]]}, "run_times": ["melt and quench of 2 cells with the learned potential PET-MAD, 64 runs (166 atoms): 2,012 to 7,295 s each on 4 vCPUs (AMD EPYC, Intel Xeon).", "r²SCAN relaxation, 128 runs (166 atoms): 103 to 1,021 s each on 16 vCPUs (AMD EPYC, Intel Xeon).", "HSE06 single point, 4 runs (166 atoms): 735 to 802 s each on 16 vCPUs (AMD EPYC, Intel Xeon)."]}